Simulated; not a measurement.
{"formula": "Sr3MoO6", "space_group": "R-3", "property": "orbital make-up of the electronic states", "method": {"name": "r²SCAN, with Löwdin's projections of the states", "program": "our DFT code", "known_error": "In our tests on 61 crystals, our DFT code and VASP agreed within 0.05 eV on a centre and 1 point on a share nine times in ten, but another choice of orbitals often changes a share by 10 to 60% of itself, and typically moves a centre by 0.1 eV, or by 0.3 for an early metal's d and 0.7 for a metal's p."}, "notes": ["Our DFT code projects the states on free atoms' orbitals, made orthogonal by Löwdin's method, and our own script averages over energy, so counts and shares are approximate.", "A shell's centre is the mean energy of the middle 80% of its filled states, over all its element's atoms, and its marks are the means around their 10% and 90% points. Its count includes its share of the bonds, so a formally empty shell has one too.", "What a shell has below the lowest energy that is counted, as in the 2s bands of N, O and F, is left out, so its count can be short.", "Energies are from the valence-band top, and states are counted down to −12 eV. A shell may have gaps between its marks, so its centre is a mean and needn't be a level. Weight in a distant band can pull a mark far out, and the centre too.", "The shares of the highest filled and the lowest empty state are means over any states that are degenerate with them. Those within 0.3 eV can differ, since a flatter band nearby can outweigh that state.", "The rest of the states lies in shells that aren't named, such as most elements' outer s, or in no orbital, as between the atoms. Most metals' empty p shells aren't projected on, so their neighbours' counts and shares take in part of that weight.", "The empty d shell of Sr is projected on for the shares, and not for the counts.", "The d shell of Sr is wide enough to take in part of the neighbours' states, so its weight in the filled states can be too high.", "The remaining notes are on the crystal's structure and ground state.", "The gap in r²SCAN is typically 20 to 30% too narrow, by our tests."], "structure": {"cell": {"a": 9.817, "c": 11.451}, "sites": [["Sr", "18f", 0.0411, 0.2698, 0.2052], ["Mo", "3a", 0, 0, 0], ["Mo", "3b", 0, 0, 0.5], ["O", "18f", 0.0259, 0.1709, 0.9014], ["O", "18f", 0.0255, 0.1763, 0.4069]], "relaxed_in": "r²SCAN", "starting_structure": "a calculated one from the Alexandria database"}, "values": {"filled_shells": {"Mo 4d": {"electrons_per_atom": 3.3, "centre_eV": -3.68, "lower_mark_eV": -4.1, "upper_mark_eV": -3.3}, "O 2p": {"electrons_per_atom": 5.1, "centre_eV": -1.56, "lower_mark_eV": -3.7, "upper_mark_eV": -0.3}}, "shares_within_0.3_eV_of_the_valence_band_top_percent": {"O 2p": 95, "Sr 4d": 3, "the rest": 2}, "shares_within_0.3_eV_of_the_conduction_band_bottom_percent": {"Mo 4d": 60, "O 2p": 26, "Sr 4d": 10, "the rest": 5}, "shares_of_the_highest_filled_state_percent": {"O 2p": 96, "Sr 4d": 1, "the rest": 2}, "shares_of_the_lowest_empty_state_percent": {"Mo 4d": 60, "O 2p": 19, "Sr 4d": 16, "the rest": 5}}, "ground_state": {"method": "r²SCAN", "program": "our DFT code", "energy_above_hull_meV_per_atom": 27, "magnetic_order": "none"}, "notes_on_the_results": {"notes": ["The remaining notes are on the crystal's structure and ground state.", "The crystal lies 27 meV per atom above another structure of this formula, one built by analogy with a form of Sr₃WO₆, in space group P1."]}, "run_times": {"this_property": ["Our DFT code, r²SCAN single point with density of states, 2 runs (20 atoms, 4×4×4 k-mesh, 8×8×8 k-mesh for the density of states): 20 s each on 16 vCPUs (AMD EPYC).", "Of these, the runs added for the analysis of the shells (methods run: r²SCAN) used 5.3 vCPU-minutes.", "Of these, the runs added for the analysis of the band edges (methods run: r²SCAN) used 5.3 vCPU-minutes.", "A calculation may also rest on runs that weren't added for it."]}}